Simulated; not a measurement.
{"material": "Pnma TiSi(210) on I4/mcm Fe₂B(001)", "family": "joints between two conductors", "design": {"substrate": "Fe2B", "film": "TiSi", "fit": 1}, "method": "One abrupt interface between two stoichiometric slabs in vacuum, at 0 K, with the film strained to the substrate. Indices are on the axes of each space group's standard setting. Each crystal was relaxed beforehand in r²SCAN+rVV10 in VASP. The learned potential PET-MAD ranked its faces and endings, and with D3 chose the arrangement, and but for magnetic metals and some other magnets set the film's thinning and inner displacements and each slab's far face, which DFT holds as they are. r²SCAN+rVV10 in our DFT code (PAW, 480 eV, dipole correction) relaxed up to 6 Å on each side of the interface, and the same atoms of each slab alone, for up to three pairs of endings. The values are those of the pair with the highest work of separation less the cost of its two cuts, which is the potential's less what the bare slabs gain in DFT.", "check_against_measurements": {"summary": "The works were compared with published values for 30 pairs. The 6 pairs of solid elements, whose values rest on estimated surface energies, were 0.27 J/m² off (root mean square), but the 24 of a metal on a carbide, nitride or boride, mostly measured as liquid drops and then raised by 28% (the median by which the solid metals' calculated surface energies exceed their liquids' measured surface tensions), were 1.3 J/m² too high on average, and their differences hardly beat predicting none (1.15 against 1.26 J/m²). The work functions of 41 faces, nearly all of elements, were 0.31 eV off, and 0.11 eV too low on average. Works between other compounds, and the distance, are unchecked. About a fifth of the library was added after this comparison: most of its magnets, ordered alloys and semimetals, every crystal of over 24 atoms, and those with Pr, Nd or a noble gas.", "properties": {"work of separation": {"bar": "missed, with an error in a change of 1.18 J/m², against a bar of 0.45 and 1.44 for predicting no change", "least_change_taken_as_resolved": "1.45 J/m²"}, "contact potential": {"bar": "missed, with an error in a change of 0.41 eV, against a bar of 0.30 and 0.82 for predicting no change", "least_change_taken_as_resolved": "0.45 eV"}}}, "warnings": ["Nothing tests how far the two crystals would react in time, or whether this interface could be grown. Other faces, endings or oxygen contents can give very different values."], "substrate": {"formula": "Fe2B", "space_group": "I4/mcm", "lattice_lengths_A": [5.081, 5.081, 4.226], "face": "(001)", "cells_in_the_ending": 1, "outer_planes_before_relaxing": "B, Fe₄ at 1.1 Å, B₂ at 2.1 Å (the cut goes through a plane of B₂, and leaves it partly filled, with B)", "on_the_relaxed_bare_face": "each element's outermost atom lies at a depth of 0.0 Å for B and 0.7 Å for Fe", "bare_work_function_eV": 5.28}, "film": {"formula": "TiSi", "space_group": "Pnma", "lattice_lengths_A": [6.5, 3.627, 4.988], "face": "(210)", "cells_in_the_ending": 1, "outer_planes_before_relaxing": "Ti₂Si₂, Ti₂Si₂ at 0.7 Å, Ti₂Si₂ at 2.5 Å", "on_the_relaxed_bare_face": "each element's outermost atom lies at a depth of 0.0 Å for Si and 0.4 Å for Ti", "note": "The lattice lengths are the unstrained crystal's, and the bare levels the strained film's.", "bare_work_function_eV": 4.48}, "fit": "1 cell of TiSi(210) on 2 of Fe₂B(001), with [001] along [010], in 51.6 Å² and 112 atoms; the film is strained by +4.3% and +1.9% in the plane and −0.9% along its normal", "values": {"work_of_separation_J_per_m2": 4.06, "shortest_distance_across_A": 2.06, "contact_potential_eV": -0.8}, "standard_errors": {"work_of_separation_J_per_m2": 0.25, "contact_potential_eV": 0.26, "shortest_distance_across_A": 0.17}, "definitions": {"work_of_separation_J_per_m2": "The energy to part the interface into two relaxed slabs, with the film still strained.", "shortest_distance_across_A": "The shortest distance between an atom of the substrate and one of the film.", "contact_potential_eV": "The film's work function less the substrate's, on the bare faces that join.", "standard_errors": "Rough allowances for tied endings, a field in a slab, charge in r²SCAN's bands or a semimetal's gap on the k-mesh. They aren't statistical, and leave out the method's own error."}, "search": ["the learned potential PET-MAD, with D3's dispersion, relaxed 30 placings of 3 pairs of endings, and has a work of separation of 5.22 J/m² for this one", "Fe₂B ends, before relaxing and in one cell of its face, in B, Fe₄ at 1.1 Å, B₂ at 2.1 Å (the cut goes through a plane of B₂, and leaves it partly filled, with B)", "TiSi ends, before relaxing and in one cell of its face, in Ti₂Si₂, Ti₂Si₂ at 0.7 Å, Ti₂Si₂ at 2.5 Å", "the potential has no spin, and was given Cr in place of Fe", "in the search, ferromagnetic Fe₂B kept its bulk's structure throughout"], "other_endings": ["in the same DFT with Fe₂B ending in B₂, Fe₄ at 1.1 Å, B₂ at 2.1 Å, which ranks 0.10 J/m² behind: contact potential −0.97 eV and work of separation 3.57 J/m², with a bare work function of 5.44 eV for Fe₂B and Si–B nearest across (its joined cell's furthest atom, of Si, moved 1.13 Å)", "in the same DFT with Fe₂B ending in Fe₄, B₂ at 1.1 Å, Fe₄ at 2.1 Å, which ranks 0.64 J/m² behind: contact potential −0.28 eV and work of separation 3.82 J/m², with a bare work function of 4.76 eV for Fe₂B and Si–Fe nearest across (its joined cell's furthest atom, of Si, moved 1.01 Å)", "another pair of endings ties with the first, in this ranking or in the potential's alone, so its values could have come first"], "bonding": "shortest distance across 2.06 Å (Si–B, the film's atom first); contacts within 1.17 times their covalent radii and 0.7 Å of both atoms' shortest: Si–B 3.9 per nm² at 2.06–2.09 Å, Ti–B 7.7 per nm² at 2.30–2.39 Å, Si–Fe 19.4 per nm² at 2.33–2.74 Å, Ti–Fe 19.4 per nm² at 2.42–2.99 Å", "structure": {"cell_A": [[5.081, 0.0, 0.0], [0.0, 10.162, 0.0], [0.0, 0.0, 38.4]], "symbols": "B Fe Fe Fe Fe B B Fe Fe Fe Fe B B Fe Fe Fe Fe B B Fe Fe Fe Fe B B Fe Fe Fe Fe B B Fe Fe Fe Fe B B Fe Fe Fe Fe B B Fe Fe Fe Fe B B Fe Fe Fe Fe B B Fe Fe Fe Fe B B Fe Fe Fe Fe B B Fe Fe Fe Fe B Si Si Ti Ti Ti Ti Si Si Si Si Ti Ti Ti Ti Si Si Si Si Ti Ti Ti Ti Si Si Si Si Ti Ti Ti Ti Si Si Si Si Ti Ti Ti Ti Si Si", "substrate_atoms": 72, "positions_from_the_learned_potential_A": [[0.0, 0.0, 7.21], [4.23, 3.39, 8.27], [0.85, 1.69, 8.27], [1.69, 4.23, 8.27], [3.39, 0.85, 8.27], [2.54, 2.54, 9.32], [0.0, 0.0, 9.32], [1.69, 0.85, 10.38], [3.39, 4.23, 10.38], [4.23, 1.69, 10.38], [0.85, 3.39, 10.38], [0.0, 5.08, 11.44], [2.54, 2.54, 11.44], [4.23, 3.39, 12.49], [0.85, 1.69, 12.49], [1.69, 4.23, 12.49], [3.39, 0.85, 12.49], [2.54, 2.54, 13.55], [0.0, 5.08, 13.55], [1.69, 0.85, 14.61], [3.39, 4.23, 14.61], [4.23, 1.69, 14.61], [0.85, 3.39, 14.61], [0.0, 5.08, 15.66], [2.54, 2.54, 15.66], [4.23, 3.39, 16.72], [0.85, 1.69, 16.72], [1.69, 4.23, 16.72], [3.39, 0.85, 16.72], [2.54, 2.54, 17.78], [0.0, 5.08, 17.78], [1.69, 0.85, 18.83], [3.39, 4.23, 18.83], [4.23, 1.69, 18.83], [0.85, 3.39, 18.83], [2.54, 2.54, 19.89], [0.0, 5.08, 7.21], [4.23, 8.47, 8.27], [0.85, 6.77, 8.27], [1.69, 9.31, 8.27], [3.39, 5.93, 8.27], [2.54, 7.62, 9.32], [0.0, 5.08, 9.32], [1.69, 5.93, 10.38], [3.39, 9.31, 10.38], [4.23, 6.77, 10.38], [0.85, 8.47, 10.38], [0.0, 10.16, 11.44], [2.54, 7.62, 11.44], [4.23, 8.47, 12.49], [0.85, 6.77, 12.49], [1.69, 9.31, 12.49], [3.39, 5.93, 12.49], [2.54, 7.62, 13.55], [0.0, 10.16, 13.55], [1.69, 5.93, 14.61], [3.39, 9.31, 14.61], [4.23, 6.77, 14.61], [0.85, 8.47, 14.61], [0.0, 10.16, 15.66], [2.54, 7.62, 15.66], [4.23, 8.47, 16.72], [0.85, 6.77, 16.72], [1.69, 9.31, 16.72], [3.39, 5.93, 16.72], [2.54, 7.62, 17.78], [0.0, 10.16, 17.78], [1.69, 5.93, 18.83], [3.39, 9.31, 18.83], [4.23, 6.77, 18.83], [0.85, 8.47, 18.83], [2.54, 7.62, 19.89], [3.0, 7.68, 31.19], [1.96, 2.6, 31.19], [1.83, 5.2, 30.78], [3.13, 0.12, 30.78], [0.55, 8.23, 30.39], [4.42, 3.15, 30.39], [4.43, 5.84, 30.52], [0.54, 0.76, 30.52], [3.08, 4.88, 28.66], [1.88, 9.96, 28.66], [1.87, 2.47, 28.56], [3.1, 7.55, 28.56], [0.59, 5.5, 28.08], [4.37, 0.41, 28.08], [4.5, 3.08, 27.9], [0.46, 8.16, 27.9], [3.02, 2.11, 26.29], [1.94, 7.19, 26.29], [1.86, 9.86, 26.14], [3.11, 4.78, 26.14], [0.56, 2.71, 25.67], [4.4, 7.8, 25.67], [4.48, 0.31, 25.51], [0.48, 5.39, 25.51], [2.97, 9.51, 23.89], [2.0, 4.44, 23.91], [1.82, 7.09, 23.74], [3.14, 2.01, 23.75], [0.5, 10.09, 23.18], [4.46, 5.02, 23.16], [4.37, 7.7, 23.15], [0.57, 2.63, 23.2], [3.13, 6.51, 21.38], [1.87, 1.56, 21.48], [1.99, 4.22, 21.38], [2.84, 9.35, 21.34], [0.61, 7.37, 21.07], [4.41, 2.46, 21.08], [4.89, 5.0, 20.45], [0.11, 10.09, 20.5]], "relaxed_positions_A": [[0.0, 0.0, 7.21], [4.23, 3.39, 8.27], [0.85, 1.69, 8.27], [1.69, 4.23, 8.27], [3.39, 0.85, 8.27], [2.54, 2.54, 9.32], [0.0, 0.0, 9.32], [1.69, 0.85, 10.38], [3.39, 4.23, 10.38], [4.23, 1.69, 10.38], [0.85, 3.39, 10.38], [0.0, 5.08, 11.44], [2.54, 2.54, 11.44], [4.23, 3.39, 12.49], [0.85, 1.69, 12.49], [1.69, 4.23, 12.49], [3.39, 0.85, 12.49], [2.54, 2.54, 13.55], [0.0, 5.08, 13.55], [1.68, 0.84, 14.6], [3.4, 4.25, 14.62], [4.25, 1.69, 14.6], [0.84, 3.4, 14.62], [0.0, 5.08, 15.74], [2.54, 2.54, 15.6], [4.21, 3.35, 16.73], [0.88, 1.71, 16.73], [1.72, 4.21, 16.76], [3.37, 0.85, 16.69], [2.52, 2.52, 17.86], [-0.01, 5.08, 17.69], [1.66, 0.83, 18.92], [3.42, 4.22, 18.84], [4.2, 1.54, 18.79], [0.79, 3.43, 18.89], [2.53, 2.59, 19.68], [0.0, 5.08, 7.21], [4.23, 8.47, 8.27], [0.85, 6.77, 8.27], [1.69, 9.31, 8.27], [3.39, 5.93, 8.27], [2.54, 7.62, 9.32], [0.0, 5.08, 9.32], [1.69, 5.93, 10.38], [3.39, 9.31, 10.38], [4.23, 6.77, 10.38], [0.85, 8.47, 10.38], [0.0, 10.16, 11.44], [2.54, 7.62, 11.44], [4.23, 8.47, 12.49], [0.85, 6.77, 12.49], [1.69, 9.31, 12.49], [3.39, 5.93, 12.49], [2.54, 7.62, 13.55], [0.0, 10.16, 13.55], [1.68, 5.91, 14.62], [3.4, 9.32, 14.6], [4.25, 6.75, 14.62], [0.84, 8.47, 14.6], [0.01, 10.16, 15.7], [2.54, 7.61, 15.59], [4.23, 8.42, 16.71], [0.89, 6.79, 16.77], [1.74, 9.29, 16.71], [3.36, 5.95, 16.76], [2.56, 7.61, 17.88], [0.04, 10.15, 17.61], [1.61, 5.88, 18.98], [3.54, 9.3, 18.83], [4.25, 6.71, 18.89], [0.9, 8.58, 18.83], [2.52, 7.68, 19.69], [2.99, 7.74, 31.17], [1.95, 2.66, 31.17], [1.82, 5.26, 30.77], [3.12, 0.18, 30.76], [0.54, 8.3, 30.38], [4.4, 3.22, 30.38], [4.41, 5.91, 30.51], [0.52, 0.82, 30.51], [3.07, 4.95, 28.65], [1.86, 10.03, 28.65], [1.85, 2.53, 28.55], [3.08, 7.61, 28.55], [0.57, 5.56, 28.07], [4.36, 0.48, 28.07], [4.49, 3.14, 27.89], [0.45, 8.22, 27.89], [3.01, 2.17, 26.27], [1.93, 7.25, 26.27], [1.84, 9.92, 26.13], [3.09, 4.84, 26.13], [0.55, 2.78, 25.66], [4.39, 7.86, 25.66], [4.46, 0.37, 25.5], [0.47, 5.45, 25.5], [2.96, 9.53, 23.88], [1.97, 4.45, 23.89], [1.82, 7.1, 23.71], [3.12, 2.02, 23.7], [0.49, 10.13, 23.18], [4.43, 5.04, 23.19], [4.38, 7.73, 23.13], [0.55, 2.65, 23.15], [3.06, 6.62, 21.36], [1.87, 1.58, 21.39], [1.99, 4.22, 21.34], [2.87, 9.32, 21.33], [0.6, 7.39, 21.04], [4.38, 2.43, 21.03], [4.78, 4.98, 20.56], [0.19, 10.06, 20.58]], "largest_force_eV_per_A": 0.037}, "run_times": ["structure search with the learned potential PET-MAD and D3 (112 atoms): 199 s on 16 vCPUs (AMD EPYC).", "r²SCAN+rVV10 relaxation of a slab in our DFT code, 7 runs (40 to 112 atoms): 62 to 1,473 s each on 16 vCPUs (AMD EPYC, Intel Xeon).", "r²SCAN+rVV10 single point of a slab in our DFT code, 3 runs (112 atoms): 4,788 to 16,254 s each on 16 vCPUs (Intel Xeon).", "r²SCAN+rVV10 single point of a slab in our DFT code, 4 runs (40 to 72 atoms): 62 to 149 s each on 16 vCPUs (AMD EPYC, Intel Xeon)."]}